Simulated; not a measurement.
{"formula": "MnPd4Au3", "space_group": "I4/mmm", "property": "Bader charges", "method": {"name": "r²SCAN, with Bader's analysis of the density", "program": "our DFT code", "known_error": "In our tests on over 100 crystals, our DFT code's and VASP's mean charges of an element differed by 0.01 e in the median, and by about 0.3 e at most, in perchlorates, where our DFT code's match a calculation with all the electrons."}, "notes": ["Sites are numbered by element in the order of the structure's list, and are given only where an element's atoms differ by 0.05 e or more.", "A Bader charge is not an oxidation state: in a salt it's usually smaller, and in an alloy it also counts how the atoms share the space.", "Our own script averages the atoms' charges, and gives any maximum of the density on a bond between two like atoms of a non-metal or metalloid to those atoms.", "Electrons between the atoms, as in an electride, count as an atom's unless the density has a maximum there.", "The values leave out spin–orbit coupling.", "The remaining notes are on the crystal's structure and ground state.", "A non-collinear magnetic order, of which none was calculated, may be lower.", "r²SCAN can give a metal moments that are too large, or that the real one lacks, and can choose the wrong order."], "caution": "The crystal's structure or ground state is in some doubt; see the notes after the results.", "structure": {"cell": {"a": 4.048, "c": 15.467}, "sites": [["Mn", "2a", 0, 0, 0], ["Pd", "8g", 0, 0.5, 0.1213], ["Au", "2b", 0, 0, 0.5], ["Au", "4e", 0, 0, 0.2511]], "relaxed_in": "r²SCAN", "starting_structure": "a calculated one from the Alexandria database"}, "values": {"mean_charges_e": {"Mn": 1.03, "Pd": -0.11, "Au": -0.2}, "charges_of_unlike_sites_e": {"Au1": -0.41, "Au2": -0.1}, "mean_basin_volumes_Å3": {"Mn": 10.8, "Pd": 15.7, "Au": 17.7}}, "ground_state": {"method": "r²SCAN", "program": "our DFT code", "energy_above_hull_meV_per_atom": 6, "magnetic_order": "ferromagnetic", "kind_of_order_is_decided_in_this_method": false}, "notes_on_the_results": {"notes": ["The remaining notes are on the crystal's structure and ground state.", "The magnetic order is undecided, since the lowest states are too close to rank with confidence."]}, "run_times": {"this_property": ["Our DFT code, r²SCAN single point with Bader charges (8 atoms, 800 k-points, spin-polarised): 92 s on 4 vCPUs (AMD EPYC)."]}}